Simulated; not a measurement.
{"formula": "Bi3Te2Cl10", "space_group": "P-1", "property": "refractive index and optical absorption", "method": {"name": "r²SCAN+rVV10 by independent particles, moved to HSE06's gap, without excitons, local fields, phonons or spin–orbit coupling", "program": "dft", "known_error": "In our tests on 54 crystals with direct gaps over 1.2 eV, it missed the refractive index measured below the gap by 3% on average, while Abbe numbers were about a quarter too high, and absorption near the edge was often only half the measured."}, "notes": ["Local fields would lower the index and the absorption most for light polarised perpendicular to its layers. In our tests on four layered semiconductors, that index less the one within the layers was 0.2 to 0.6 too high, so a large birefringence may be half the real one, and a small one many times too small or of the wrong sign. If p, d or f levels of Bi and Te form a band edge, spin–orbit coupling mixes them, which can brighten a weak or forbidden transition, though not one that parity forbids, and can shrink the spread between polarisations.", "The onsets share the error of HSE06's gap. In our tests on 150 semiconductors to which it gave 1 to 4 eV, HSE06 missed the measured gap by 0.3 eV on average, and was up to about 1 eV too narrow in ionic ones.", "Coordinates of k are in the reciprocal axes of the conventional cell."], "caution": "The crystal's structure or ground state is in some doubt; see the notes after the results.", "structure": {"cell": {"a": 7.193, "b": 8.71, "c": 13.949, "alpha": 88.36, "beta": 82.71, "gamma": 88.67}, "sites": [["Bi", "2i", 0.0561, 0.017, 0.1669], ["Bi", "2i", 0.0872, 0.488, 0.7462], ["Bi", "2i", 0.4201, 0.7386, 0.9754], ["Te", "2i", 0.3128, 0.8742, 0.4598], ["Te", "2i", 0.4119, 0.1688, 0.4266], ["Cl", "2i", 0.0333, 0.1069, 0.3461], ["Cl", "2i", 0.0835, 0.6777, 0.0575], ["Cl", "2i", 0.1749, 0.5369, 0.3515], ["Cl", "2i", 0.1884, 0.2023, 0.7254], ["Cl", "2i", 0.2202, 0.2931, 0.1476], ["Cl", "2i", 0.2598, 0.0399, 0.9745], ["Cl", "2i", 0.2859, 0.7828, 0.8029], ["Cl", "2i", 0.3204, 0.5333, 0.5952], ["Cl", "2i", 0.3627, 0.882, 0.1943], ["Cl", "2i", 0.4085, 0.455, 0.8975]], "relaxed_in": "r²SCAN+rVV10", "starting_structure": "a calculated one from the Materials Project"}, "values": {"refractive_index_at_long_wavelengths": 2.35, "electronic_permittivity": 5.52, "refractive_index_at_589_nm": 2.19, "refractive_index_at_589_nm_by_polarisation": {"at 33° from b": 1.55, "at 42° from a": 2.25, "at 20° from c": 2.57}, "birefringence_at_long_wavelengths": 0.306, "birefringence_at_589_nm": 1.018, "abbe_number": null, "onset_of_direct_absorption_at_1_per_μm_eV": 1.76, "onset_above_band_gap_eV": 0.02, "onset_of_direct_absorption_at_10_per_μm_eV": 1.8, "direct_absorption_at_589_nm_per_μm": 12, "efficiency_of_an_ideal_solar_cell_0.5_μm_thick_by_direct_absorption_percent": 19.8}, "ground_state": {"method": "r²SCAN+rVV10", "program": "dft", "energy_above_hull_meV_per_atom": 13, "magnetic_order": "none"}, "notes_on_the_results": {"notes": ["Every transition is moved up by 0.37 eV, which makes the least direct gap 1.76 eV, as in HSE06. That is also its band gap, to within 0.02 eV.", "The transition across r²SCAN+rVV10's least direct gap, at the zone-boundary point k = (0, 0, 0.5), is weak: its Kane energy 2|p|²/m is 0.28 eV, as a mean over polarisations. The first transition at that point whose mean Kane energy is 1 eV or more lies 2.59 eV higher. But absorption is strong just above that gap, so the transition across the least direct gap doesn't describe the edge.", "Some polarisation reaches 1 per μm at 1.76 eV, but from 2.26 to 2.65 eV none does, and only at 2.86 eV do they all. The first polarisation lies at 27° from a and the last at 5° from a, 31° apart. In between, the strongest absorption falls back to 0.00 per μm, at 2.36 eV.", "Up to 9 eV, the mean ε₂, smoothed by 0.1 eV, has peaks of 3.3 at 1.9 eV, 4.8 at 4.2 eV and 8.5 at 5.7 eV.", "Light of 589 nm lies above the direct gap, so the index there is the real part of a complex one, which we haven't tested and which can change fast with the wavelength. The mean index doesn't rise from 656 nm to 486, where it is 2.73 and 2.32, so it has no Abbe number.", "The mean indices, the absorption, its onsets and the efficiency are from n and k averaged over the three principal polarisations, whose permittivities are the eigenvalues of the complex tensor. The electronic permittivity is the mean of those eigenvalues in the static limit, and so needn't be the mean index squared. At 589 nm the three polarisations have indices of 1.69, 2.28 and 2.60, and coefficients 4πk/λ of 3.5, 0.14 and 33 per μm. The principal polarisations aren't all linear here, so their indices differ from those of linear ones, which give the birefringence. The onsets that are given for single polarisations are for linear ones, which needn't be these. Where the polarisations differ much, a real film or powder can be far from their mean, depending on its grains' size and orientation.", "Sunlight (AM1.5G) offers 21.5 mA/cm² above the band gap of 1.74 eV, of which a film 500 nm thick on a mirror, with no reflection at its front, absorbs 15.0. With only the radiative loss of a perfect absorber with that gap, a film's efficiency would be 19.8%.", "The remaining notes are on the crystal's structure and ground state.", "Learned potentials relaxed some other structures of this formula and put them higher, and DFT didn't calculate them, so one may still be lower.", "Spin–orbit coupling narrows the gap in r²SCAN+rVV10 little, if at all. In our tests on such compounds of Pb, Bi or Po, that gap was typically 20 to 30% narrower than HSE06's, which may itself be too wide."]}, "run_times": {"this_property": ["HSE06 single point with band energies (30 atoms, 8 k-points, bands at 6 k-points): 35 s on 32 vCPUs (AMD EPYC).", "r²SCAN+rVV10 single point with independent-particle optics (30 atoms, 24 k-points, 12-point k-mesh for the optics, 299 bands, k·p interpolation between the k-points): 58 s on 16 vCPUs (AMD EPYC).", "r²SCAN+rVV10 single point with independent-particle optics (30 atoms, 24 k-points, 1 k-point for the optics, 47 empty bands): 34 s on 16 vCPUs (AMD EPYC).", "Together these used 43 vCPU-minutes."]}}